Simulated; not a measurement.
{"formula": "SrBi2Ta2O9", "space_group": "I4/mmm", "property": "electric field gradients and quadrupole couplings", "method": {"name": "r²SCAN", "program": "dft", "known_error": "In our tests on 74 crystals, 83 quadrupole couplings of various elements lay typically 10% from the measured ones, and within 25% four times in five, though small ones can be far off."}, "notes": ["The gradients are for atoms at rest. Vzz is the tensor's principal value of largest size. A coupling is the size of eQVzz/h, for the isotope's tabulated quadrupole moment Q (Stone, IAEA, INDC(NDS)-0833, 2021, and for Bi arXiv:2503.19488). A site's number counts its element's sites in the structure's order. The gradients are calculated with harder PAW data than usual, which can change the gradients at elements other than Bi by about a tenth.", "Spin–orbit coupling is left out, which can move the gradients at and beside Bi and Ta. In our tests it moved some heavy elements' by next to nothing, and Bi's in Bi₂Se₃ by over half.", "The remaining notes are on the crystal's structure and ground state.", "A real form can lie above another if it is made at high pressure or temperature. DFT can also misrank two forms, as r²SCAN puts rutile above anatase, and hcp Co above bcc.", "With spin–orbit coupling a gap in r²SCAN is usually too narrow, so it needn't be nearer the real one than the gap without."], "values": {"sites": {"Sr": {"Vzz_1e21_V_per_m2": 1.27, "asymmetry": 0.0, "isotope": "87Sr", "quadrupole_coupling_size_MHz": 9.39, "highest_NQR_line_MHz": 1.57}, "Bi": {"Vzz_1e21_V_per_m2": -21.0, "asymmetry": 0.0, "Vzz_axis": "along c", "isotope": "209Bi", "quadrupole_coupling_size_MHz": 214, "highest_NQR_line_MHz": 35.7}, "Ta": {"Vzz_1e21_V_per_m2": -2.83, "asymmetry": 0.0, "isotope": "181Ta", "quadrupole_coupling_size_MHz": 217, "highest_NQR_line_MHz": 46.4}, "O1": {"Vzz_1e21_V_per_m2": 2.56, "asymmetry": 0.0, "isotope": "17O", "quadrupole_coupling_size_MHz": 1.58, "highest_NQR_line_MHz": 0.475}, "O2": {"Vzz_1e21_V_per_m2": -1.28, "asymmetry": 0.0, "isotope": "17O", "quadrupole_coupling_size_MHz": 0.791, "highest_NQR_line_MHz": 0.237}, "O3": {"Vzz_1e21_V_per_m2": -3.95, "asymmetry": 0.0, "isotope": "17O", "quadrupole_coupling_size_MHz": 2.45, "highest_NQR_line_MHz": 0.734}, "O4": {"Vzz_1e21_V_per_m2": 1.78, "asymmetry": 0.68, "isotope": "17O", "quadrupole_coupling_size_MHz": 1.1, "highest_NQR_line_MHz": 0.307}}}, "structure": {"cell": {"a": 3.905, "c": 24.673}, "sites": [["Sr", "2a", 0, 0, 0], ["Bi", "4e", 0, 0, 0.2005], ["Ta", "4e", 0, 0, 0.4138], ["O", "2b", 0, 0, 0.5], ["O", "4d", 0, 0.5, 0.25], ["O", "4e", 0, 0, 0.3377], ["O", "8g", 0, 0.5, 0.0774]], "relaxed_in": "r²SCAN", "starting_structure": "a calculated one from the Materials Project"}, "ground_state": {"method": "r²SCAN", "program": "dft", "energy_above_hull_meV_per_atom": 21, "magnetic_order": "none"}, "notes_on_the_results": {"notes": ["By Löwdin's projections, Bi's p orbital along the axis of Vzz holds 0.58 electrons, and the two across it 0.50 each on average. These counts move charge from anions to cations, so they compare only between sites with like neighbours, and to about 0.03 electron. In our tests an imbalance of under 0.2 electron followed the gradient poorly.", "The remaining notes are on the crystal's structure and ground state.", "The crystal lies 21 meV per atom above another structure of this formula, a measured one (COD 1525918) in space group Cmc2_1.", "Without spin–orbit coupling, a wide gap in r²SCAN of an oxide of Bi is typically within about 10% of the measured edge of absorption."]}, "run_times": {"this_property": ["r²SCAN single point with electric field gradients (14 atoms, 200 k-points, 800 eV cutoff): 31 s on 4 vCPUs (AMD EPYC).", "r²SCAN single point (14 atoms, 200 k-points): 12 s on 4 vCPUs (AMD EPYC).", "Together these used 2.9 vCPU-minutes."]}}